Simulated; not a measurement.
{"material": "amorphous Si₀.₉Be₀.₁O₁.₁₆N₀.₅ on GaN", "family": "amorphous insulators on GaN and silicon carbide", "design": {"channel": "GaN", "host": "Si", "guest": "Be", "share": 0.1, "nitrogen": 0.3}, "what": "one periodic stack of amorphous Si₀.₉Be₀.₁O₁.₁₆N₀.₅ and GaN(0001), with two interfaces", "formula": "Be5Ga120H18N146O63Si44", "method": "Quenched from the melt with the learned potential PET-MAD, and partly relaxed in r²SCAN with the channel's inner planes held. The barriers use this stack's line-up, HSE06 edges for the channel, and dielectric-dependent PBE0 edges for the vibrating glass. The channel is two mirrored halves, whose backs are capped with hydrogen and face each other across a gap.", "check_against_measurements": {"summary": "Barriers for holes were compared with 18 photoemission values from three groups, mostly of simple oxides on GaN. A change of insulator within one group's values was 0.63 eV off, against 1.03 eV for predicting no change, but among the metal oxides alone it was hardly better than predicting no change. Barriers for electrons failed the same check (1.6 eV off, no better than no change), and oxynitrides, the interface's own dipole and the other properties are unchecked.", "properties": {"barrier for holes": {"bar": "missed, with an error in a change of 0.63 eV, where 0.5 was allowed and predicting no change gives 1.03", "least_change_taken_as_resolved": "0.65 eV"}}, "failed": {"barrier for electrons": "an error in a change of 1.63 eV, against a bar of 0.50 and 1.60 for predicting no change"}}, "known_limit": "Against 12 measured cases on GaN and SiC, ten of this method's conduction edges were within about 0.8 eV, as often high as low. MgO's was about 3 eV too low, and that of an oxide of Al and Ti 1.5 eV too high. So a change in the barrier for electrons between insulators was no better than predicting none.", "caveats": ["By our own rule, a cell is partly crystallised if its cations' strongest Bragg peak is over half a perfect crystal's. Glassy ones have 0.15 to 0.4 of it, and some lie between.", "The hybrid's gaps of these glasses can miss those of real films by about 2 eV either way. Silica's is 9.9 eV against a measured 8.9 (Afanas'ev and Stesmans, 2000), and MgO's barriers on GaN are 2.3 eV for holes and 0.1 for electrons, against a measured 1.2 and 2.8 (Supardan and colleagues, 2019)."], "against_photoemission": "This very pair wasn't compared. In the check's SiO₂ on GaN, the barrier for holes is within 0.1 eV of the median of 2 series of measurements (whose values span 1.2 eV). Nitrogen moves the valence edge, and this design may miss by another amount.", "quench_ps": 13.8, "partly_crystallised": false, "strongest_bragg_peak_of_the_cations": 0.172, "barriers_ev": {"electrons": 3.327, "holes": 0.345}, "r2scan_gap_at_one_k_point_ev": 1.141, "largest_force_left_ev_angstrom": 0.084, "structure_from_learned_potential": {"lattice_angstrom": [[9.567, 5.524, 0.0], [-9.567, 5.524, 0.0], [0.0, 0.0, 46.2]], "sites_fractional": [["Ga", 0.9968, 0.4986, 0.6099], ["Ga", 0.1773, 0.8318, 0.6104], ["Ga", 0.9983, 0.9947, 0.6011], ["Ga", 0.1659, 0.3284, 0.6071], ["Ga", 0.3389, 0.6615, 0.6087], ["Ga", 0.334, 0.1585, 0.6074], ["Ga", 0.4933, 0.4907, 0.6062], ["Ga", 0.6723, 0.8287, 0.6077], ["Ga", 0.5037, 0.9943, 0.6083], ["Ga", 0.6669, 0.3322, 0.6049], ["Ga", 0.8256, 0.6585, 0.6091], ["Ga", 0.8344, 0.1661, 0.6065], ["N", 0.1677, 0.6626, 0.5949], ["N", 0.3384, 0.9957, 0.5932], ["N", 0.1679, 0.1615, 0.5931], ["N", 0.3278, 0.4938, 0.5924], ["N", 0.5051, 0.8296, 0.5939], ["N", 0.4985, 0.3264, 0.5925], ["N", 0.6616, 0.6588, 0.5929], ["N", 0.8344, 0.0005, 0.5925], ["N", 0.668, 0.1657, 0.594], ["N", 0.8329, 0.5003, 0.5924], ["N", 0.0018, 0.8273, 0.5963], ["N", 0.9997, 0.3334, 0.5943], ["Ga", 0.1669, 0.6659, 0.5523], ["Ga", 0.334, 0.9991, 0.5514], ["Ga", 0.1685, 0.1677, 0.5504], ["Ga", 0.3327, 0.5001, 0.5508], ["Ga", 0.5003, 0.8324, 0.5516], ["Ga", 0.4998, 0.3328, 0.5506], ["Ga", 0.6661, 0.6655, 0.5512], ["Ga", 0.832, 0.9999, 0.55], ["Ga", 0.6663, 0.1663, 0.551], ["Ga", 0.834, 0.5006, 0.5509], ["Ga", 0.0006, 0.8302, 0.5515], ["Ga", 0.0002, 0.3346, 0.5516], ["N", 0.0, 0.5, 0.5372], ["N", 0.1667, 0.8333, 0.5372], ["N", 0.0, 0.0, 0.5372], ["N", 0.1667, 0.3333, 0.5372], ["N", 0.3333, 0.6667, 0.5372], ["N", 0.3333, 0.1667, 0.5372], ["N", 0.5, 0.5, 0.5372], ["N", 0.6667, 0.8333, 0.5372], ["N", 0.5, 0.0, 0.5372], ["N", 0.6667, 0.3333, 0.5372], ["N", 0.8333, 0.6667, 0.5372], ["N", 0.8333, 0.1667, 0.5372], ["Ga", 0.0, 0.5, 0.4949], ["Ga", 0.1667, 0.8333, 0.4949], ["Ga", 0.0, 0.0, 0.4949], ["Ga", 0.1667, 0.3333, 0.4949], ["Ga", 0.3333, 0.6667, 0.4949], ["Ga", 0.3333, 0.1667, 0.4949], ["Ga", 0.5, 0.5, 0.4949], ["Ga", 0.6667, 0.8333, 0.4949], ["Ga", 0.5, 0.0, 0.4949], ["Ga", 0.6667, 0.3333, 0.4949], ["Ga", 0.8333, 0.6667, 0.4949], ["Ga", 0.8333, 0.1667, 0.4949], ["N", 0.1667, 0.6667, 0.481], ["N", 0.3333, 1.0, 0.481], ["N", 0.1667, 0.1667, 0.481], ["N", 0.3333, 0.5, 0.481], ["N", 0.5, 0.8333, 0.481], ["N", 0.5, 0.3333, 0.481], ["N", 0.6667, 0.6667, 0.481], ["N", 0.8333, 1.0, 0.481], ["N", 0.6667, 0.1667, 0.481], ["N", 0.8333, 0.5, 0.481], ["N", 0.0, 0.8333, 0.481], ["N", 1.0, 0.3333, 0.481], ["Ga", 0.1667, 0.6667, 0.4387], ["Ga", 0.3333, 1.0, 0.4387], ["Ga", 0.1667, 0.1667, 0.4387], ["Ga", 0.3333, 0.5, 0.4387], ["Ga", 0.5, 0.8333, 0.4387], ["Ga", 0.5, 0.3333, 0.4387], ["Ga", 0.6667, 0.6667, 0.4387], ["Ga", 0.8333, 1.0, 0.4387], ["Ga", 0.6667, 0.1667, 0.4387], ["Ga", 0.8333, 0.5, 0.4387], ["Ga", 0.0, 0.8333, 0.4387], ["Ga", 1.0, 0.3333, 0.4387], ["N", 0.0, 0.5, 0.4248], ["N", 0.1667, 0.8333, 0.4248], ["N", 0.0, 0.0, 0.4248], ["N", 0.1667, 0.3333, 0.4248], ["N", 0.3333, 0.6667, 0.4248], ["N", 0.3333, 0.1667, 0.4248], ["N", 0.5, 0.5, 0.4248], ["N", 0.6667, 0.8333, 0.4248], ["N", 0.5, 0.0, 0.4248], ["N", 0.6667, 0.3333, 0.4248], ["N", 0.8333, 0.6667, 0.4248], ["N", 0.8333, 0.1667, 0.4248], ["Ga", 0.0, 0.5, 0.3824], ["Ga", 0.1667, 0.8333, 0.3824], ["Ga", 0.0, 0.0, 0.3824], ["Ga", 0.1667, 0.3333, 0.3824], ["Ga", 0.3333, 0.6667, 0.3824], ["Ga", 0.3333, 0.1667, 0.3824], ["Ga", 0.5, 0.5, 0.3824], ["Ga", 0.6667, 0.8333, 0.3824], ["Ga", 0.5, 0.0, 0.3824], ["Ga", 0.6667, 0.3333, 0.3824], ["Ga", 0.8333, 0.6667, 0.3824], ["Ga", 0.8333, 0.1667, 0.3824], ["N", 0.1667, 0.6667, 0.3686], ["N", 0.3333, 1.0, 0.3686], ["N", 0.1667, 0.1667, 0.3686], ["N", 0.3333, 0.5, 0.3686], ["N", 0.5, 0.8333, 0.3686], ["N", 0.5, 0.3333, 0.3686], ["N", 0.6667, 0.6667, 0.3686], ["N", 0.8333, 1.0, 0.3686], ["N", 0.6667, 0.1667, 0.3686], ["N", 0.8333, 0.5, 0.3686], ["N", 0.0, 0.8333, 0.3686], ["N", 1.0, 0.3333, 0.3686], ["H", 0.3333, 1.0, 0.3465], ["H", 0.1667, 0.1667, 0.3465], ["H", 0.3333, 0.5, 0.3465], ["H", 0.5, 0.8333, 0.3465], ["H", 0.6667, 0.6667, 0.3465], ["H", 0.6667, 0.1667, 0.3465], ["H", 0.8333, 0.5, 0.3465], ["H", 0.0, 0.8333, 0.3465], ["H", 1.0, 0.3333, 0.3465], ["Ga", 0.0071, 0.5038, 0.9991], ["Ga", 0.1721, 0.8377, 0.9996], ["Ga", 0.9997, 0.0028, 0.0038], ["Ga", 0.1695, 0.3342, 0.9992], ["Ga", 0.3396, 0.6702, 0.9996], ["Ga", 0.3388, 0.1768, 0.9968], ["Ga", 0.5107, 0.5078, 0.9991], ["Ga", 0.6637, 0.8356, 0.0018], ["Ga", 0.4979, 0.0006, 0.002], ["Ga", 0.6682, 0.3348, 0.0014], ["Ga", 0.831, 0.6658, 0.0065], ["Ga", 0.832, 0.1718, 0.0012], ["N", 0.1724, 0.6714, 0.0133], ["N", 0.3321, 0.0076, 0.0135], ["N", 0.1695, 0.1691, 0.0137], ["N", 0.3382, 0.5012, 0.0125], ["N", 0.4982, 0.8334, 0.0155], ["N", 0.5031, 0.3386, 0.0146], ["N", 0.6704, 0.6732, 0.0161], ["N", 0.8309, 0.0031, 0.0145], ["N", 0.6663, 0.1676, 0.0144], ["N", 0.8398, 0.5027, 0.0135], ["N", 0.0007, 0.8341, 0.0135], ["N", 0.0017, 0.3358, 0.0142], ["Ga", 0.168, 0.6673, 0.0558], ["Ga", 0.3331, 0.0021, 0.0558], ["Ga", 0.1692, 0.1687, 0.0561], ["Ga", 0.3342, 0.5001, 0.0555], ["Ga", 0.499, 0.8326, 0.057], ["Ga", 0.4994, 0.3336, 0.0561], ["Ga", 0.6654, 0.6667, 0.0578], ["Ga", 0.8321, 0.0004, 0.0568], ["Ga", 0.6666, 0.1665, 0.0567], ["Ga", 0.8344, 0.4988, 0.0568], ["Ga", 0.0016, 0.8342, 0.0571], ["Ga", 0.0007, 0.3337, 0.0562], ["N", 0.0, 0.5, 0.0701], ["N", 0.1667, 0.8333, 0.0701], ["N", 0.0, 0.0, 0.0701], ["N", 0.1667, 0.3333, 0.0701], ["N", 0.3333, 0.6667, 0.0701], ["N", 0.3333, 0.1667, 0.0701], ["N", 0.5, 0.5, 0.0701], ["N", 0.6667, 0.8333, 0.0701], ["N", 0.5, 0.0, 0.0701], ["N", 0.6667, 0.3333, 0.0701], ["N", 0.8333, 0.6667, 0.0701], ["N", 0.8333, 0.1667, 0.0701], ["Ga", 0.0, 0.5, 0.1124], ["Ga", 0.1667, 0.8333, 0.1124], ["Ga", 0.0, 0.0, 0.1124], ["Ga", 0.1667, 0.3333, 0.1124], ["Ga", 0.3333, 0.6667, 0.1124], ["Ga", 0.3333, 0.1667, 0.1124], ["Ga", 0.5, 0.5, 0.1124], ["Ga", 0.6667, 0.8333, 0.1124], ["Ga", 0.5, 0.0, 0.1124], ["Ga", 0.6667, 0.3333, 0.1124], ["Ga", 0.8333, 0.6667, 0.1124], ["Ga", 0.8333, 0.1667, 0.1124], ["N", 0.1667, 0.6667, 0.1263], ["N", 0.3333, 1.0, 0.1263], ["N", 0.1667, 0.1667, 0.1263], ["N", 0.3333, 0.5, 0.1263], ["N", 0.5, 0.8333, 0.1263], ["N", 0.5, 0.3333, 0.1263], ["N", 0.6667, 0.6667, 0.1263], ["N", 0.8333, 1.0, 0.1263], ["N", 0.6667, 0.1667, 0.1263], ["N", 0.8333, 0.5, 0.1263], ["N", 0.0, 0.8333, 0.1263], ["N", 1.0, 0.3333, 0.1263], ["Ga", 0.1667, 0.6667, 0.1686], ["Ga", 0.3333, 1.0, 0.1686], ["Ga", 0.1667, 0.1667, 0.1686], ["Ga", 0.3333, 0.5, 0.1686], ["Ga", 0.5, 0.8333, 0.1686], ["Ga", 0.5, 0.3333, 0.1686], ["Ga", 0.6667, 0.6667, 0.1686], ["Ga", 0.8333, 1.0, 0.1686], ["Ga", 0.6667, 0.1667, 0.1686], ["Ga", 0.8333, 0.5, 0.1686], ["Ga", 0.0, 0.8333, 0.1686], ["Ga", 1.0, 0.3333, 0.1686], ["N", 0.0, 0.5, 0.1825], ["N", 0.1667, 0.8333, 0.1825], ["N", 0.0, 0.0, 0.1825], ["N", 0.1667, 0.3333, 0.1825], ["N", 0.3333, 0.6667, 0.1825], ["N", 0.3333, 0.1667, 0.1825], ["N", 0.5, 0.5, 0.1825], ["N", 0.6667, 0.8333, 0.1825], ["N", 0.5, 0.0, 0.1825], ["N", 0.6667, 0.3333, 0.1825], ["N", 0.8333, 0.6667, 0.1825], ["N", 0.8333, 0.1667, 0.1825], ["Ga", 0.0, 0.5, 0.2249], ["Ga", 0.1667, 0.8333, 0.2249], ["Ga", 0.0, 0.0, 0.2249], ["Ga", 0.1667, 0.3333, 0.2249], ["Ga", 0.3333, 0.6667, 0.2249], ["Ga", 0.3333, 0.1667, 0.2249], ["Ga", 0.5, 0.5, 0.2249], ["Ga", 0.6667, 0.8333, 0.2249], ["Ga", 0.5, 0.0, 0.2249], ["Ga", 0.6667, 0.3333, 0.2249], ["Ga", 0.8333, 0.6667, 0.2249], ["Ga", 0.8333, 0.1667, 0.2249], ["N", 0.1667, 0.6667, 0.2387], ["N", 0.3333, 1.0, 0.2387], ["N", 0.1667, 0.1667, 0.2387], ["N", 0.3333, 0.5, 0.2387], ["N", 0.5, 0.8333, 0.2387], ["N", 0.5, 0.3333, 0.2387], ["N", 0.6667, 0.6667, 0.2387], ["N", 0.8333, 1.0, 0.2387], ["N", 0.6667, 0.1667, 0.2387], ["N", 0.8333, 0.5, 0.2387], ["N", 0.0, 0.8333, 0.2387], ["N", 1.0, 0.3333, 0.2387], ["H", 0.3333, 1.0, 0.2608], ["H", 0.1667, 0.1667, 0.2608], ["H", 0.3333, 0.5, 0.2608], ["H", 0.5, 0.8333, 0.2608], ["H", 0.6667, 0.6667, 0.2608], ["H", 0.6667, 0.1667, 0.2608], ["H", 0.8333, 0.5, 0.2608], ["H", 0.0, 0.8333, 0.2608], ["H", 1.0, 0.3333, 0.2608], ["Si", 0.1493, 0.5351, 0.8796], ["N", 0.9997, 0.5361, 0.8828], ["O", 0.3209, 0.6184, 0.9585], ["O", 0.6133, 0.3381, 0.6529], ["Si", 0.9175, 0.2688, 0.7617], ["Si", 0.2455, 0.7087, 0.6639], ["O", 0.802, 0.7778, 0.9324], ["N", 0.4465, 0.5744, 0.8504], ["Si", 0.4444, 0.2229, 0.7737], ["O", 0.6645, 0.338, 0.9623], ["Si", 0.1898, 0.6822, 0.8276], ["O", 0.265, 0.3663, 0.8086], ["Si", 0.5495, 0.3727, 0.9495], ["O", 0.3894, 0.0311, 0.8546], ["O", 0.4281, 0.1105, 0.7989], ["O", 0.6572, 0.5831, 0.8812], ["O", 0.9793, 0.7777, 0.8659], ["N", 0.8524, 0.4557, 0.6928], ["O", 0.1613, 0.9838, 0.6883], ["N", 0.3972, 0.8249, 0.9129], ["Si", 0.7538, 0.9208, 0.8405], ["Si", 0.9919, 0.1743, 0.9491], ["Be", 0.0225, 0.6923, 0.8833], ["Si", 0.3617, 0.1938, 0.9214], ["O", 0.546, 0.9828, 0.7353], ["O", 0.3166, 0.4769, 0.6931], ["O", 0.7609, 0.8394, 0.6426], ["N", 0.9052, 0.0742, 0.9185], ["O", 0.4665, 0.9522, 0.9648], ["O", 0.0231, 0.6097, 0.8253], ["O", 0.345, 0.0267, 0.9259], ["N", 0.6272, 0.0897, 0.9169], ["N", 0.9054, 0.398, 0.7411], ["N", 0.2826, 0.8322, 0.808], ["N", 0.3445, 0.1532, 0.6481], ["Si", 0.6957, 0.9924, 0.7281], ["N", 0.8327, 0.155, 0.7332], ["O", 0.041, 0.5102, 0.9601], ["Si", 0.6497, 0.4513, 0.8654], ["O", 0.85, 0.1807, 0.9594], ["Si", 0.6957, 0.5401, 0.7674], ["O", 0.2842, 0.9194, 0.7383], ["N", 0.3648, 0.6661, 0.65], ["N", 0.0758, 0.2879, 0.7719], ["O", 0.3494, 0.4249, 0.746], ["O", 0.9812, 0.0754, 0.685], ["Si", 0.6329, 0.688, 0.9417], ["O", 0.5629, 0.9997, 0.6459], ["N", 0.5742, 0.3838, 0.7829], ["O", 0.7252, 0.3945, 0.8862], ["O", 0.9435, 0.7914, 0.8129], ["Si", 0.3272, 0.3617, 0.7128], ["O", 0.1151, 0.2749, 0.6449], ["O", 0.1895, 0.2071, 0.7174], ["N", 0.5883, 0.5365, 0.9605], ["O", 0.4882, 0.7781, 0.7798], ["O", 0.9809, 0.3211, 0.6866], ["Si", 0.3278, 0.7282, 0.7847], ["O", 0.8401, 0.5666, 0.7841], ["O", 0.9851, 0.0294, 0.9636], ["O", 0.0954, 0.5746, 0.6543], ["N", 0.0266, 0.702, 0.7259], ["Si", 0.3037, 0.5006, 0.832], ["O", 0.4423, 0.3327, 0.6964], ["N", 0.2466, 0.8547, 0.6494], ["O", 0.6234, 0.7979, 0.9636], ["Si", 0.9102, 0.7648, 0.7228], ["O", 0.1587, 0.7973, 0.9015], ["Si", 0.1584, 0.484, 0.946], ["Si", 0.7886, 0.1403, 0.9198], ["Be", 0.2947, 0.8121, 0.8879], ["O", 0.9924, 0.2185, 0.8294], ["Be", 0.5963, 0.3968, 0.8172], ["O", 0.1504, 0.8283, 0.9605], ["N", 0.1364, 0.325, 0.9573], ["O", 0.4807, 0.1783, 0.743], ["Si", 0.4799, 0.9769, 0.9308], ["Si", 0.6407, 0.7916, 0.7781], ["N", 0.4367, 0.4451, 0.6448], ["Si", 0.2939, 0.0062, 0.6684], ["Si", 0.4375, 0.0339, 0.7263], ["N", 0.2574, 0.5969, 0.8098], ["O", 0.8503, 0.7861, 0.6926], ["O", 0.6623, 0.8206, 0.8667], ["O", 0.861, 0.3999, 0.6417], ["Si", 0.7752, 0.4619, 0.661], ["O", 0.9143, 0.963, 0.8478], ["O", 0.8296, 0.3163, 0.8463], ["O", 0.7049, 0.1896, 0.6889], ["Si", 0.5613, 0.6563, 0.8758], ["Si", 0.8917, 0.6265, 0.8156], ["O", 0.2581, 0.7249, 0.6992], ["O", 0.5159, 0.3309, 0.9151], ["Si", 0.682, 0.0572, 0.6692], ["Be", 0.9753, 0.4504, 0.6696], ["Si", 0.8908, 0.5321, 0.7266], ["O", 0.73, 0.0537, 0.8391], ["N", 0.7722, 0.5917, 0.734], ["Si", 0.8583, 0.3788, 0.879], ["O", 0.1696, 0.4427, 0.8555], ["Si", 0.8429, 0.2883, 0.7098], ["Si", 0.2428, 0.3224, 0.7711], ["O", 0.0662, 0.9445, 0.922], ["O", 0.6388, 0.6458, 0.7759], ["Si", 0.0824, 0.0482, 0.7065], ["N", 0.1826, 0.0152, 0.8345], ["O", 0.5826, 0.6551, 0.6797], ["N", 0.7888, 0.6129, 0.6492], ["N", 0.2663, 0.1648, 0.8918], ["Si", 0.9891, 0.201, 0.6664], ["O", 0.8857, 0.2851, 0.9027], ["O", 0.4194, 0.0413, 0.6918], ["O", 0.2357, 0.6817, 0.7555], ["N", 0.2217, 0.5367, 0.9118], ["O", 0.7198, 0.8583, 0.808], ["Si", 0.1991, 0.756, 0.7289], ["Si", 0.3201, 0.9906, 0.8203], ["Si", 0.8437, 0.2053, 0.8258], ["O", 0.711, 0.8824, 0.7491], ["Si", 0.4545, 0.3168, 0.6611], ["Si", 0.0071, 0.8917, 0.8413], ["O", 0.2865, 0.2022, 0.7731], ["Si", 0.3817, 0.6738, 0.9228], ["O", 0.2444, 0.7017, 0.8623], ["N", 0.5225, 0.6611, 0.9133], ["O", 0.6842, 0.9514, 0.6935], ["Si", 0.4235, 0.5657, 0.6662], ["Si", 0.1753, 0.8924, 0.9292], ["Si", 0.2951, 0.1068, 0.8624], ["Be", 0.0927, 0.2823, 0.8065], ["O", 0.9975, 0.9332, 0.7322], ["O", 0.7453, 0.5217, 0.834], ["O", 0.5188, 0.3347, 0.8464], ["O", 0.8343, 0.1278, 0.6489], ["N", 0.3746, 0.2402, 0.958], ["Si", 0.7399, 0.7217, 0.6662], ["O", 0.8221, 0.2309, 0.7916], ["Si", 0.9232, 0.9383, 0.9304]]}, "structure_after_r2scan": {"lattice_angstrom": [[9.567, 5.524, 0.0], [-9.567, 5.524, 0.0], [0.0, 0.0, 46.2]], "sites_fractional": [["Ga", 0.0039, 0.5057, 0.6086], ["Ga", 0.1731, 0.8333, 0.6095], ["Ga", 0.0025, 0.0004, 0.6019], ["Ga", 0.1698, 0.3299, 0.609], ["Ga", 0.3369, 0.6636, 0.6081], ["Ga", 0.3363, 0.1593, 0.608], ["Ga", 0.4912, 0.4887, 0.608], ["Ga", 0.671, 0.8285, 0.6069], ["Ga", 0.5031, 0.9955, 0.607], ["Ga", 0.6827, 0.336, 0.6056], ["Ga", 0.8214, 0.6568, 0.6096], ["Ga", 0.8339, 0.1648, 0.6064], ["N", 0.1711, 0.6682, 0.5937], ["N", 0.3372, 0.9962, 0.5931], ["N", 0.1718, 0.1657, 0.5929], ["N", 0.3285, 0.4956, 0.5924], ["N", 0.5048, 0.8301, 0.5936], ["N", 0.5069, 0.3284, 0.5945], ["N", 0.6588, 0.6573, 0.5928], ["N", 0.8358, 0.0004, 0.5926], ["N", 0.6694, 0.1641, 0.593], ["N", 0.8419, 0.5074, 0.592], ["N", 0.9982, 0.8287, 0.5961], ["N", 0.0003, 0.3353, 0.5949], ["Ga", 0.1675, 0.6668, 0.5518], ["Ga", 0.3338, 0.9995, 0.5514], ["Ga", 0.1688, 0.1686, 0.5507], ["Ga", 0.3326, 0.4999, 0.5511], ["Ga", 0.5001, 0.8322, 0.5515], ["Ga", 0.501, 0.3333, 0.5518], ["Ga", 0.6652, 0.6647, 0.5514], ["Ga", 0.8325, 1.0, 0.5503], ["Ga", 0.6665, 0.1662, 0.5508], ["Ga", 0.8353, 0.5019, 0.5508], ["Ga", 0.9996, 0.8304, 0.5518], ["Ga", 0.0008, 0.3349, 0.552], ["N", 0.0, 0.5, 0.5372], ["N", 0.1667, 0.8333, 0.5372], ["N", 0.0, 0.0, 0.5372], ["N", 0.1667, 0.3333, 0.5372], ["N", 0.3333, 0.6667, 0.5372], ["N", 0.3333, 0.1667, 0.5372], ["N", 0.5, 0.5, 0.5372], ["N", 0.6667, 0.8333, 0.5372], ["N", 0.5, 0.0, 0.5372], ["N", 0.6667, 0.3333, 0.5372], ["N", 0.8333, 0.6667, 0.5372], ["N", 0.8333, 0.1667, 0.5372], ["Ga", 0.0, 0.5, 0.4949], ["Ga", 0.1667, 0.8333, 0.4949], ["Ga", 0.0, 0.0, 0.4949], ["Ga", 0.1667, 0.3333, 0.4949], ["Ga", 0.3333, 0.6667, 0.4949], ["Ga", 0.3333, 0.1667, 0.4949], ["Ga", 0.5, 0.5, 0.4949], ["Ga", 0.6667, 0.8333, 0.4949], ["Ga", 0.5, 0.0, 0.4949], ["Ga", 0.6667, 0.3333, 0.4949], ["Ga", 0.8333, 0.6667, 0.4949], ["Ga", 0.8333, 0.1667, 0.4949], ["N", 0.1667, 0.6667, 0.481], ["N", 0.3333, 1.0, 0.481], ["N", 0.1667, 0.1667, 0.481], ["N", 0.3333, 0.5, 0.481], ["N", 0.5, 0.8333, 0.481], ["N", 0.5, 0.3333, 0.481], ["N", 0.6667, 0.6667, 0.481], ["N", 0.8333, 1.0, 0.481], ["N", 0.6667, 0.1667, 0.481], ["N", 0.8333, 0.5, 0.481], ["N", 0.0, 0.8333, 0.481], ["N", 1.0, 0.3333, 0.481], ["Ga", 0.1667, 0.6667, 0.4387], ["Ga", 0.3333, 1.0, 0.4387], ["Ga", 0.1667, 0.1667, 0.4387], ["Ga", 0.3333, 0.5, 0.4387], ["Ga", 0.5, 0.8333, 0.4387], ["Ga", 0.5, 0.3333, 0.4387], ["Ga", 0.6667, 0.6667, 0.4387], ["Ga", 0.8333, 1.0, 0.4387], ["Ga", 0.6667, 0.1667, 0.4387], ["Ga", 0.8333, 0.5, 0.4387], ["Ga", 0.0, 0.8333, 0.4387], ["Ga", 1.0, 0.3333, 0.4387], ["N", 0.0, 0.5, 0.4248], ["N", 0.1667, 0.8333, 0.4248], ["N", 0.0, 0.0, 0.4248], ["N", 0.1667, 0.3333, 0.4248], ["N", 0.3333, 0.6667, 0.4248], ["N", 0.3333, 0.1667, 0.4248], ["N", 0.5, 0.5, 0.4248], ["N", 0.6667, 0.8333, 0.4248], ["N", 0.5, 0.0, 0.4248], ["N", 0.6667, 0.3333, 0.4248], ["N", 0.8333, 0.6667, 0.4248], ["N", 0.8333, 0.1667, 0.4248], ["Ga", 0.0, 0.5, 0.3824], ["Ga", 0.1667, 0.8333, 0.3824], ["Ga", 0.0, 0.0, 0.3824], ["Ga", 0.1667, 0.3333, 0.3824], ["Ga", 0.3333, 0.6667, 0.3824], ["Ga", 0.3333, 0.1667, 0.3824], ["Ga", 0.5, 0.5, 0.3824], ["Ga", 0.6667, 0.8333, 0.3824], ["Ga", 0.5, 0.0, 0.3824], ["Ga", 0.6667, 0.3333, 0.3824], ["Ga", 0.8333, 0.6667, 0.3824], ["Ga", 0.8333, 0.1667, 0.3824], ["N", 0.1667, 0.6667, 0.3686], ["N", 0.3333, 1.0, 0.3686], ["N", 0.1667, 0.1667, 0.3686], ["N", 0.3333, 0.5, 0.3686], ["N", 0.5, 0.8333, 0.3686], ["N", 0.5, 0.3333, 0.3686], ["N", 0.6667, 0.6667, 0.3686], ["N", 0.8333, 1.0, 0.3686], ["N", 0.6667, 0.1667, 0.3686], ["N", 0.8333, 0.5, 0.3686], ["N", 0.0, 0.8333, 0.3686], ["N", 1.0, 0.3333, 0.3686], ["H", 0.3333, 1.0, 0.3465], ["H", 0.1667, 0.1667, 0.3465], ["H", 0.3333, 0.5, 0.3465], ["H", 0.5, 0.8333, 0.3465], ["H", 0.6667, 0.6667, 0.3465], ["H", 0.6667, 0.1667, 0.3465], ["H", 0.8333, 0.5, 0.3465], ["H", 0.0, 0.8333, 0.3465], ["H", 1.0, 0.3333, 0.3465], ["Ga", 0.0037, 0.5022, 0.999], ["Ga", 0.1692, 0.837, 0.999], ["Ga", 0.9968, 0.0002, 0.0032], ["Ga", 0.1651, 0.3318, 0.9985], ["Ga", 0.3377, 0.6717, 0.9978], ["Ga", 0.3344, 0.1737, 0.9966], ["Ga", 0.5064, 0.5057, 0.9989], ["Ga", 0.6604, 0.8325, 0.0011], ["Ga", 0.491, 0.9947, 0.0007], ["Ga", 0.664, 0.3331, 0.0007], ["Ga", 0.8298, 0.665, 0.0059], ["Ga", 0.8284, 0.1702, 0.0012], ["N", 0.1703, 0.6707, 0.0127], ["N", 0.3288, 0.0059, 0.0137], ["N", 0.1656, 0.1676, 0.0134], ["N", 0.3339, 0.5006, 0.012], ["N", 0.4966, 0.8317, 0.0154], ["N", 0.4993, 0.3369, 0.0145], ["N", 0.668, 0.671, 0.0158], ["N", 0.828, 0.0013, 0.0141], ["N", 0.6605, 0.1637, 0.0135], ["N", 0.8364, 0.5006, 0.0135], ["N", 0.9979, 0.8333, 0.0142], ["N", 0.9985, 0.334, 0.0142], ["Ga", 0.1682, 0.6676, 0.0553], ["Ga", 0.3326, 0.0018, 0.0556], ["Ga", 0.1686, 0.1684, 0.0558], ["Ga", 0.3335, 0.5002, 0.055], ["Ga", 0.4986, 0.8324, 0.0567], ["Ga", 0.4989, 0.3334, 0.0559], ["Ga", 0.6653, 0.6668, 0.0574], ["Ga", 0.8317, 1.0, 0.0564], ["Ga", 0.6653, 0.1656, 0.0562], ["Ga", 0.8341, 0.4987, 0.0566], ["Ga", 0.0011, 0.8341, 0.057], ["Ga", 0.0006, 0.3336, 0.0561], ["N", 0.0, 0.5, 0.0701], ["N", 0.1667, 0.8333, 0.0701], ["N", 0.0, 0.0, 0.0701], ["N", 0.1667, 0.3333, 0.0701], ["N", 0.3333, 0.6667, 0.0701], ["N", 0.3333, 0.1667, 0.0701], ["N", 0.5, 0.5, 0.0701], ["N", 0.6667, 0.8333, 0.0701], ["N", 0.5, 0.0, 0.0701], ["N", 0.6667, 0.3333, 0.0701], ["N", 0.8333, 0.6667, 0.0701], ["N", 0.8333, 0.1667, 0.0701], ["Ga", 0.0, 0.5, 0.1124], ["Ga", 0.1667, 0.8333, 0.1124], ["Ga", 0.0, 0.0, 0.1124], ["Ga", 0.1667, 0.3333, 0.1124], ["Ga", 0.3333, 0.6667, 0.1124], ["Ga", 0.3333, 0.1667, 0.1124], ["Ga", 0.5, 0.5, 0.1124], ["Ga", 0.6667, 0.8333, 0.1124], ["Ga", 0.5, 0.0, 0.1124], ["Ga", 0.6667, 0.3333, 0.1124], ["Ga", 0.8333, 0.6667, 0.1124], ["Ga", 0.8333, 0.1667, 0.1124], ["N", 0.1667, 0.6667, 0.1263], ["N", 0.3333, 1.0, 0.1263], ["N", 0.1667, 0.1667, 0.1263], ["N", 0.3333, 0.5, 0.1263], ["N", 0.5, 0.8333, 0.1263], ["N", 0.5, 0.3333, 0.1263], ["N", 0.6667, 0.6667, 0.1263], ["N", 0.8333, 1.0, 0.1263], ["N", 0.6667, 0.1667, 0.1263], ["N", 0.8333, 0.5, 0.1263], ["N", 0.0, 0.8333, 0.1263], ["N", 1.0, 0.3333, 0.1263], ["Ga", 0.1667, 0.6667, 0.1686], ["Ga", 0.3333, 1.0, 0.1686], ["Ga", 0.1667, 0.1667, 0.1686], ["Ga", 0.3333, 0.5, 0.1686], ["Ga", 0.5, 0.8333, 0.1686], ["Ga", 0.5, 0.3333, 0.1686], ["Ga", 0.6667, 0.6667, 0.1686], ["Ga", 0.8333, 1.0, 0.1686], ["Ga", 0.6667, 0.1667, 0.1686], ["Ga", 0.8333, 0.5, 0.1686], ["Ga", 0.0, 0.8333, 0.1686], ["Ga", 1.0, 0.3333, 0.1686], ["N", 0.0, 0.5, 0.1825], ["N", 0.1667, 0.8333, 0.1825], ["N", 0.0, 0.0, 0.1825], ["N", 0.1667, 0.3333, 0.1825], ["N", 0.3333, 0.6667, 0.1825], ["N", 0.3333, 0.1667, 0.1825], ["N", 0.5, 0.5, 0.1825], ["N", 0.6667, 0.8333, 0.1825], ["N", 0.5, 0.0, 0.1825], ["N", 0.6667, 0.3333, 0.1825], ["N", 0.8333, 0.6667, 0.1825], ["N", 0.8333, 0.1667, 0.1825], ["Ga", 0.0, 0.5, 0.2249], ["Ga", 0.1667, 0.8333, 0.2249], ["Ga", 0.0, 0.0, 0.2249], ["Ga", 0.1667, 0.3333, 0.2249], ["Ga", 0.3333, 0.6667, 0.2249], ["Ga", 0.3333, 0.1667, 0.2249], ["Ga", 0.5, 0.5, 0.2249], ["Ga", 0.6667, 0.8333, 0.2249], ["Ga", 0.5, 0.0, 0.2249], ["Ga", 0.6667, 0.3333, 0.2249], ["Ga", 0.8333, 0.6667, 0.2249], ["Ga", 0.8333, 0.1667, 0.2249], ["N", 0.1667, 0.6667, 0.2387], ["N", 0.3333, 1.0, 0.2387], ["N", 0.1667, 0.1667, 0.2387], ["N", 0.3333, 0.5, 0.2387], ["N", 0.5, 0.8333, 0.2387], ["N", 0.5, 0.3333, 0.2387], ["N", 0.6667, 0.6667, 0.2387], ["N", 0.8333, 1.0, 0.2387], ["N", 0.6667, 0.1667, 0.2387], ["N", 0.8333, 0.5, 0.2387], ["N", 0.0, 0.8333, 0.2387], ["N", 1.0, 0.3333, 0.2387], ["H", 0.3333, 1.0, 0.2608], ["H", 0.1667, 0.1667, 0.2608], ["H", 0.3333, 0.5, 0.2608], ["H", 0.5, 0.8333, 0.2608], ["H", 0.6667, 0.6667, 0.2608], ["H", 0.6667, 0.1667, 0.2608], ["H", 0.8333, 0.5, 0.2608], ["H", 0.0, 0.8333, 0.2608], ["H", 1.0, 0.3333, 0.2608], ["Si", 0.119, 0.5184, 0.8793], ["N", 0.9681, 0.5169, 0.8831], ["O", 0.307, 0.6067, 0.9574], ["O", 0.5728, 0.333, 0.663], ["Si", 0.8875, 0.2534, 0.7617], ["Si", 0.2098, 0.693, 0.6628], ["O", 0.7852, 0.7695, 0.9314], ["N", 0.4168, 0.5531, 0.8508], ["Si", 0.4129, 0.2105, 0.7715], ["O", 0.6579, 0.337, 0.9619], ["Si", 0.1583, 0.6687, 0.8275], ["O", 0.2373, 0.3541, 0.8083], ["Si", 0.5383, 0.3657, 0.9493], ["O", 0.3851, 0.0348, 0.8508], ["O", 0.3971, 0.0946, 0.7953], ["O", 0.6305, 0.562, 0.8802], ["O", 0.9716, 0.7722, 0.8663], ["N", 0.8324, 0.4489, 0.6924], ["O", 0.1386, 0.9827, 0.6897], ["N", 0.3791, 0.8115, 0.9117], ["Si", 0.734, 0.9059, 0.8401], ["Si", 0.98, 0.1651, 0.9487], ["Be", 0.9985, 0.6772, 0.8844], ["Si", 0.3522, 0.1847, 0.9206], ["O", 0.5208, 0.9743, 0.7351], ["O", 0.2794, 0.47, 0.6926], ["O", 0.7379, 0.8322, 0.6432], ["N", 0.8849, 0.0644, 0.9189], ["O", 0.4165, 0.9104, 0.9664], ["O", 0.9902, 0.5901, 0.8247], ["O", 0.3234, 0.0102, 0.9262], ["N", 0.6049, 0.0758, 0.9243], ["N", 0.8764, 0.3839, 0.741], ["N", 0.2512, 0.8183, 0.8076], ["N", 0.317, 0.1409, 0.6483], ["Si", 0.6687, 0.9811, 0.7278], ["N", 0.8088, 0.1425, 0.7324], ["O", 0.0295, 0.5032, 0.9599], ["Si", 0.6156, 0.4277, 0.8644], ["O", 0.8425, 0.1781, 0.9597], ["Si", 0.6635, 0.5285, 0.7668], ["O", 0.2571, 0.9046, 0.7373], ["N", 0.3324, 0.6537, 0.6493], ["N", 0.0458, 0.277, 0.7724], ["O", 0.3123, 0.4209, 0.7461], ["O", 0.9465, 0.0554, 0.6842], ["Si", 0.6165, 0.679, 0.9411], ["O", 0.537, 0.9947, 0.6455], ["N", 0.5421, 0.3703, 0.7815], ["O", 0.6886, 0.3622, 0.883], ["O", 0.9215, 0.7799, 0.8144], ["Si", 0.2795, 0.3528, 0.7136], ["O", 0.0835, 0.2476, 0.6438], ["O", 0.1388, 0.2004, 0.718], ["N", 0.5759, 0.5297, 0.9601], ["O", 0.4634, 0.7721, 0.781], ["O", 0.9542, 0.3101, 0.6849], ["Si", 0.301, 0.717, 0.785], ["O", 0.8077, 0.5593, 0.784], ["O", 0.9753, 0.0208, 0.963], ["O", 0.0582, 0.5548, 0.6502], ["N", 0.9979, 0.6903, 0.7271], ["Si", 0.2746, 0.487, 0.832], ["O", 0.3863, 0.3133, 0.6981], ["N", 0.2116, 0.8409, 0.6498], ["O", 0.6082, 0.7891, 0.9634], ["Si", 0.8807, 0.7508, 0.723], ["O", 0.1306, 0.7716, 0.9047], ["Si", 0.1441, 0.4743, 0.9454], ["Si", 0.7668, 0.1287, 0.9221], ["Be", 0.2631, 0.7895, 0.8893], ["O", 0.9624, 0.1958, 0.8289], ["Be", 0.5614, 0.3782, 0.8157], ["O", 0.118, 0.8291, 0.9614], ["N", 0.1251, 0.3162, 0.9566], ["O", 0.45, 0.1683, 0.7405], ["Si", 0.4506, 0.9542, 0.9325], ["Si", 0.6139, 0.7816, 0.7782], ["N", 0.3968, 0.428, 0.6445], ["Si", 0.2648, 0.9943, 0.6689], ["Si", 0.4099, 0.021, 0.7257], ["N", 0.2301, 0.5852, 0.81], ["O", 0.8224, 0.7692, 0.6922], ["O", 0.6395, 0.8, 0.8654], ["O", 0.8013, 0.3761, 0.6409], ["Si", 0.7356, 0.4482, 0.6632], ["O", 0.8932, 0.949, 0.8488], ["O", 0.8079, 0.3015, 0.8449], ["O", 0.6809, 0.1805, 0.6887], ["Si", 0.5368, 0.6384, 0.875], ["Si", 0.8614, 0.6133, 0.8158], ["O", 0.2124, 0.6987, 0.6981], ["O", 0.5057, 0.3255, 0.9152], ["Si", 0.6555, 0.0483, 0.669], ["Be", 0.9384, 0.4341, 0.6679], ["Si", 0.8635, 0.5197, 0.727], ["O", 0.7026, 0.0344, 0.8395], ["N", 0.7421, 0.5772, 0.7335], ["Si", 0.8298, 0.3587, 0.8777], ["O", 0.1382, 0.4267, 0.8549], ["Si", 0.8187, 0.2773, 0.7097], ["Si", 0.212, 0.3131, 0.7713], ["O", 0.0487, 0.9395, 0.9191], ["O", 0.6044, 0.6323, 0.775], ["Si", 0.0487, 0.0374, 0.7072], ["N", 0.169, 0.0141, 0.8344], ["O", 0.5517, 0.6411, 0.6786], ["N", 0.7533, 0.5971, 0.6481], ["N", 0.2633, 0.1586, 0.8906], ["Si", 0.9603, 0.1846, 0.6663], ["O", 0.8526, 0.2639, 0.9017], ["O", 0.3921, 0.0228, 0.6911], ["O", 0.2133, 0.6693, 0.755], ["N", 0.2004, 0.525, 0.9109], ["O", 0.7028, 0.848, 0.8071], ["Si", 0.1696, 0.7404, 0.7289], ["Si", 0.2972, 0.9812, 0.819], ["Si", 0.8146, 0.1842, 0.8253], ["O", 0.6812, 0.8692, 0.7486], ["Si", 0.4137, 0.3026, 0.6637], ["Si", 0.9947, 0.8869, 0.8421], ["O", 0.2569, 0.1935, 0.7708], ["Si", 0.3634, 0.6604, 0.9216], ["O", 0.2106, 0.686, 0.8626], ["N", 0.5044, 0.6476, 0.9128], ["O", 0.654, 0.9397, 0.6929], ["Si", 0.3905, 0.5538, 0.6662], ["Si", 0.1515, 0.8836, 0.9291], ["Si", 0.304, 0.1236, 0.8594], ["Be", 0.0634, 0.2676, 0.8067], ["O", 0.9638, 0.9194, 0.7323], ["O", 0.7076, 0.4981, 0.8329], ["O", 0.4768, 0.3084, 0.8456], ["O", 0.8075, 0.1169, 0.6483], ["N", 0.3658, 0.2295, 0.9576], ["Si", 0.7112, 0.7099, 0.666], ["O", 0.7885, 0.2069, 0.7911], ["Si", 0.9063, 0.9296, 0.9292]]}, "definitions": "The barrier for holes is the channel's valence edge less the insulator's, and that for electrons is the insulator's conduction edge less the channel's. By our own rule, the glass's valence edge passes over one filled level for every 20 anions, which in oxides usually puts it 0.2 to 0.7 eV under the highest, and with nitrogen can put it further. Its conduction edge passes over up to as many empty levels that are spread over fewer than ten atoms.", "run_times": ["r²SCAN and HSE06 on the channel's crystal (4 atoms): 11 s on 16 vCPUs (Intel Xeon).", "melt, quench and vibrations of the glass with PET-MAD, 6 runs (127 atoms): 2,268 to 2,309 s each on 4 vCPUs (AMD EPYC).", "r²SCAN relaxation of the glass in the DFT code, 6 runs (127 atoms): 237 to 465 s each on 16 vCPUs (Intel Xeon).", "levels of the glass in the DFT code, once with HSE06 and twice with dielectric-dependent PBE0, 6 runs (127 atoms): 302 to 449 s each on 16 vCPUs (Intel Xeon).", "melt and quench of the insulator on the channel with PET-MAD, 10 runs (306 atoms): 873 to 1,960 s each on 16 vCPUs (AMD EPYC, Intel Xeon).", "r²SCAN relaxation of the stack in the DFT code, 10 runs (396 atoms): 443 to 1,094 s each on 16 vCPUs (Intel Xeon)."]}